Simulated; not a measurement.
{"formula": "MgV2O6", "space_group": "C2/m", "property": "point defect", "of": {"defect": "Dy on Mg's site"}, "method": {"name": "r²SCAN supercell at one k-point, searched from several starting structures in PBEsol, corrected for its size, and set against HSE06's band edges, with the 4f electrons of Dy held in the core, as many as Dy³⁺ has", "program": "VASP 6.6.1, with our DFT code for the band edges and the permittivity, and pydefect 0.10.1 for the correction", "known_error": "This sort of defect wasn't checked systematically, but donors' levels deeper than 0.1 eV were 0.4 eV from measured ones on average, and anion vacancies' 0.6 eV; any level at which the 4f shell of Dy gains or loses an electron is missing, and so is any charge that needs one; formation energies were 0.5 eV off for Schottky and Frenkel pairs, nearly all in halides, and a like calculation of neutral oxygen vacancies was 0.8 eV off."}, "notes": ["Charges from +1 to −1 were calculated, in a supercell of 72 atoms whose images lie 9.7 Å apart. There, at one mean-value k-point, away from Γ, VASP relaxed ten defect structures with PBEsol, and then, with r²SCAN, the best at each charge that the defect held. A relaxation stops, often at its first step in the second functional, once it is predicted to gain under 4 meV more in the first or 8 meV in the second, and that gain is counted. One that runs out of steps may have up to 50 meV left. The size correction (after Kumagai and Oba) uses a static permittivity of 8.1 to 19.4 by axis.", "The 4f electrons of Dy are held in the core, so any band edge, level or trapping that they would bring is left out.", "Each charge's spin was chosen in PBEsol, at a k-point that splits degenerate levels, so a higher one may be the true one. Only the nearest neighbours are listed, so longer bonds may be left out. In such a compound of V, HSE06's gap may be too wide as well as too narrow, and the levels' depths err with it. The edges' error also passes into the formation energies of charged states, and of those with a shallow or localised carrier.", "The remaining notes are on the crystal's structure and ground state.", "A real form can lie above another if it is made at high pressure or temperature. DFT can also misrank two forms, as r²SCAN puts rutile above anatase, and hcp Co above bcc.", "In our tests on thirteen oxides of pentavalent V, the gap in r²SCAN was from 13% narrower than the measured one to 30% wider, and more often wider."], "caution": "Some of these results are doubtful; see the notes after them.", "values": {"host_band_gap_eV": 4.16, "stable_charges": [1, 0], "further_charges_may_be_stable": true, "transition_levels": [{"charges": "+1/0", "above_valence_band_eV": 3.12, "below_conduction_band_eV": 1.04}], "formation_energy_with_fermi_level_at_valence_band_top_eV": {"+1": -1.92, "0": 1.2}, "formation_energy_with_fermi_level_in_mid_gap_eV": 0.16, "growth_for_these_energies": {"favours_the_defect": "most", "chemical_potentials_from_elements_at_0_K_eV": {"Dy": -9.17, "Mg": -5.26}, "in_equilibrium_with": ["solid Mg₂V₂O₇ from the Materials Project", "solid V₆O₁₃ from the Materials Project", "solid DyVO₄ from the Materials Project"]}, "unpaired_electrons_outside_4f_shells": {"+1": 0, "0": 1}, "capture_of_a_carrier": {"charge_before": 0, "captures": "hole", "zero_phonon_line_eV": 3.12, "relaxation_energy_eV": 0.5, "mean_phonon_energy_meV": 85, "huang_rhys_factor": null, "classical_barrier_to_nonradiative_capture_eV": 3.41, "emission_peak_if_radiative_eV": 2.62, "emission_width_at_300_K_eV": 0.5}}, "structure": {"cell": {"a": 9.327, "b": 3.439, "c": 6.784, "beta": 111.58}, "sites": [["Mg", "2a", 0, 0, 0], ["V", "4i", 0.1952, 0, 0.6596], ["O", "4i", 0.0416, 0, 0.7267], ["O", "4i", 0.3085, 0, 0.4364], ["O", "4i", 0.3488, 0, 0.8853]], "relaxed_in": "r²SCAN", "starting_structure": "a measured one from the Crystallography Open Database"}, "ground_state": {"method": "r²SCAN", "program": "our DFT code", "energy_above_hull_meV_per_atom": 13, "magnetic_order": "none"}, "notes_on_the_results": {"notes": ["Aligned by the mean electrostatic potential, HSE06's valence-band top lies 0.66 eV below r²SCAN's, and its conduction-band bottom 0.54 eV above r²SCAN's, whose gap is 2.95 eV with the supercell's settings. Unless it is said below, a deep level stays put while those edges move, so its depth changes by that edge's shift.", "At a charge of −1 the electron has a wide orbital made of the band's own states, so that electron's energy is counted from the conduction-band bottom, and moves with it from r²SCAN to HSE06.", "At a charge of +1, it has 6 O at 2.20 to 2.29 Å, where Mg had 6 O at 2.03 to 2.18 Å. At a charge of 0, with one unpaired electron and 70% of the atoms' spin on two V, it has 7 O at 2.21 to 2.51 Å, where Mg had 6 O at 2.03 to 2.18 Å, and lies 0.4 Å off the site. At a charge of −1, with two unpaired electrons and 58% of the atoms' spin on three V, it has 7 O at 2.17 to 2.51 Å, where Mg had 6 O at 2.03 to 2.18 Å, and lies 0.4 Å off the site.", "At a charge of 0 the defect can capture a hole from the valence-band top, which frees 3.12 eV. The atoms then move, by 5.6 amu^½ Å in mass-weighted distance, and give 0.50 eV to phonons, so the emission peaks at 2.62 eV. Of that relaxation, 0.23 eV is the correction for the cell's size, mostly for the ions' polarisation beyond it. The motion and its forces are only those within the cell. By the forces that set off that motion, the phonons' mean energy is 85 meV, and so the Huang–Rhys factor is 5.9. That makes the band 0.49 eV wide at half its height in the cold, and 0.50 eV at 300 K. The two states' parabolas cross 3.4 eV up, which is the classical barrier to capture without light. Any error in HSE06's gap passes into these energies. Stiff modes rule the phonons' mean energy, and far softer ones the atoms' motion, so that Huang–Rhys factor can't be trusted. This isn't the light of a transition within Dy's own d or f shells, which wasn't calculated. The hole is taken from its band's edge, though by this method it first traps itself in this crystal, by 0.46 eV, which would lower the zero-phonon line by as much. In our tests in GaN, this method's emission peaks were 0.15 to 0.9 eV too low.", "At a charge of −1, but for the move of the conduction-band bottom to HSE06's, electrons are bound hardly more deeply than in the perfect crystal, if at all, and may lie on the host. So that charge isn't counted. Whether a charge more negative than 0 is stable isn't known, since that turns on an energy that this method can't give.", "These numbers aren't settled, and are only for information. With the Fermi level at the valence-band top, the formation energy came out at 5.16 eV at a charge of −1. Counted from the valence-band top, the runs put the level (0/−1) at 3.96 eV.", "O₂ is taken as no richer than at 1000 K and 1 bar, and all else is at 0 K. With the Fermi level less than 1.92 eV above the valence-band top its energy is below zero, so it would form until it had pushed the Fermi level back.", "The remaining notes are on the crystal's structure and ground state.", "The crystal lies 13 meV per atom above another structure of this formula, one built by analogy with a form of NiV₂O₆, in space group C2/c."]}, "run_times": {"this_property": ["Our DFT code, r²SCAN single point (9 atoms, 108 k-points): 7 s on 4 vCPUs (AMD EPYC).", "Our DFT code, HSE06 single point with band energies (9 atoms, 108 k-points, bands at 6 k-points): 45 s on 16 vCPUs (AMD EPYC).", "Our DFT code, r²SCAN single point with band energies (9 atoms, 240 k-points, bands at 4 k-points): 8 s on 4 vCPUs (AMD EPYC).", "Our DFT code, r²SCAN DFPT Γ-point phonons, permittivity and Born charges with their ground state (9 atoms, 108 k-points, 108-point k-mesh for the density and further k-points of its own for the field's response): 13 s on 16 vCPUs (AMD EPYC).", "pydefect, finite-size charge corrections, 11 runs: 2 to 3 s each on 4 vCPUs (Intel Xeon), summing to 25 s.", "Its runs, timed or not, include those on the perfect crystal, and any on an element, but not those behind its hull of competing phases."]}}